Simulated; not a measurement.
{"formula": "RaNiIO6", "space_group": "P312", "property": "Bader charges", "method": {"name": "r²SCAN, with Bader's analysis of the density", "program": "our DFT code", "known_error": "In our tests on over 100 crystals, our DFT code's and VASP's mean charges of an element differed by 0.01 e in the median, and by about 0.3 e at most, in perchlorates, where our DFT code's match a calculation with all the electrons."}, "notes": ["Sites are numbered by element in the order of the structure's list, and are given only where an element's atoms differ by 0.05 e or more.", "A range is over the atoms of one site, which the magnetic order or its distortion makes unlike.", "A Bader charge is not an oxidation state: in a salt it's usually smaller, and in an alloy it also counts how the atoms share the space.", "Our own script averages the atoms' charges, and gives any maximum of the density on a bond between two like atoms of a non-metal or metalloid to those atoms.", "The values leave out spin–orbit coupling.", "The remaining notes are on the crystal's structure and ground state.", "Nearly all the compounds of Ra from which the hull is built are copies of like elements' compounds, so a missing competing phase is likelier than usual.", "r²SCAN can choose the wrong magnetic order, or give one to a crystal that really has none."], "caution": "The crystal's structure or ground state is in some doubt; see the notes after the results.", "values": {"mean_charges_e": {"Ra": 1.75, "Ni": 1.47, "I": 3.58, "O": -1.13}, "charges_of_unlike_sites_e": {"O": {"from": -1.17, "to": -1.1}}, "mean_basin_volumes_Å3": {"Ra": 30.0, "Ni": 7.7, "I": 8.7, "O": 14.8}}, "structure": {"cell": {"a": 5.124, "c": 6.008}, "sites": [["Ra", "1a", 0, 0, 0], ["Ni", "1d", "1/3", "2/3", 0.5], ["I", "1f", "2/3", "1/3", 0.5], ["O", "6l", 0.3882, 0.0103, 0.6796]], "relaxed_in": "r²SCAN", "starting_structure": "a calculated one, made by putting other elements into a structure from the Materials Project or the Crystallography Open Database, with its cell estimated from like compounds, by learned potentials and a fit to DFT's volumes"}, "ground_state": {"method": "r²SCAN", "program": "our DFT code", "energy_above_hull_meV_per_atom": 0, "magnetic_order": "ferromagnetic", "kind_of_order_is_decided_in_this_method": false}, "notes_on_the_results": {"notes": ["The remaining notes are on the crystal's structure and ground state.", "The magnetic order is undecided, since the lowest states are too close to rank with confidence.", "A distortion to a lower symmetry strains the crystal by up to 2.2% and shifts atoms by up to 0.10 Å, which is averaged out in the structure that is given.", "Without a U, the gap in r²SCAN of a compound with moments on an open d shell can be several times too narrow."]}, "run_times": {"this_property": ["Our DFT code, r²SCAN single point with Bader charges (9 atoms, 294 k-points, spin-polarised): 20 s on 16 vCPUs (AMD EPYC)."]}}